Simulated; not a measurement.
{"formula": "Ba3Ce2O5Cl2", "space_group": "I4/mmm", "property": "relaxed structure and formation energy", "method": {"name": "r²SCAN+U (U = 1 eV on Ce)", "program": "dft", "known_error": "On oxides and halides of Ce and uranium in our tests, it missed measured formation enthalpies by 0.04 eV per atom on average."}, "notes": ["A learned potential took the relaxation's first steps, and DFT finished it. No distortion of lower symmetry was looked for, except any that an order of spins or orbitals brings, so the crystal may be unstable against one.", "The hull is built from a list of measured and predicted phases of these elements, in the same method. Most of those were relaxed by a learned potential and then loosely by DFT, which in a few left the potential's cell as it was.", "The energies of the metals with a U, and of O₂, F₂ and Cl₂, each have a shift that is fitted to measured formation enthalpies.", "A label such as Ba1 counts that element's sites, in the structure's order.", "The formation energy is relative to bcc Ba, Ce's fitted energy, O₂'s fitted energy and Cl₂'s fitted energy.", "Our list of phases has no other structure of this formula, so none was compared.", "The electrons with a U may settle in several states, and this is the lowest that a search found in this cell. The moment on Ce is the spin alone, without the orbital moment, which opposes the spin and is usually larger.", "Its gap is called direct or indirect in the zone of the magnetic cell, which is twice as large as the crystal's primitive cell and folds its bands.", "In our tests on UO₂, CeO₂ and CeF₃, the gap in r²SCAN+U was about 1 to 3 eV too narrow (against the measured gaps in Chen and Kaltsoyannis, J. Phys. Chem. C 126, 11426, 2022; Lukens et al., Chemical Science, 2023; and Itoh et al., Journal of Luminescence, 2009).", "r²SCAN+U can choose the wrong magnetic order, or give one to a crystal that really has none."], "caution": "Some of these results are doubtful; see the notes after them.", "values": {"formation_energy_eV_per_atom": -3.246, "energy_above_hull_meV_per_atom": 57, "band_gap_eV": 0.19, "gap_is_direct": true, "least_direct_gap_eV": 0.19, "density_g_per_cm3": 5.25, "volume_Å3_per_atom": 22.21, "magnetic_order": "antiferromagnetic", "kind_of_order_is_decided_in_this_method": false, "net_moment_μB_per_formula_unit": 0.0, "dimensions_of_bonding": 3, "is_polar": false, "nearest_neighbours_Å": {"Ce–O": 2.27, "Ba–O": 2.78, "Ce–Cl": 3.08}, "neighbours": {"Ba1": "12 O (4 at 3.22 and 8 at 3.49 Å) [BaO₁₂ cuboctahedron]", "Ba2": "4 O at 2.78 Å and 5 Cl (1 at 3.25 and 4 at 3.41 Å)", "Ce": "5 O (1 at 2.27 and 4 at 2.31 Å) and 1 Cl at 3.08 Å [CeO₅Cl octahedron, uneven bonds, angles 81 to 99°]", "O1": "2 Ce at 2.27 Å (180° apart) and 4 Ba at 3.22 Å", "O2": "2 Ce at 2.31 Å (161° apart) and 4 Ba (2 at 2.78 and 2 at 3.49 Å)", "Cl": "1 Ce at 3.08 Å and 5 Ba (1 at 3.25 and 4 at 3.41 Å)"}, "shortest_distances_of_other_pairs_Å": {"Ba–Ce": 3.77}, "lowest_mixture_of_other_formulas": [{"formula": "BaCe2O4", "space_group": "Pnma", "share_of_atoms": 0.583, "formation_energy_eV_per_atom": -3.552, "structure_is_from": "the Materials Project"}, {"formula": "Ba2OCl2", "space_group": "Ibam", "share_of_atoms": 0.417, "formation_energy_eV_per_atom": -2.955, "structure_is_by_analogy": true}], "energy_above_that_mixture_meV_per_atom": 57}, "structure": {"cell": {"a": 4.556, "c": 25.686}, "sites": [["Ba", "2a", 0, 0, 0], ["Ba", "4e", 0, 0, 0.165], ["Ce", "4e", 0, 0, 0.4115], ["O", "2b", 0, 0, 0.5], ["O", "8g", 0, 0.5, 0.1032], ["Cl", "4e", 0, 0, 0.2917]], "relaxed_in": "r²SCAN+U (U = 1 eV on Ce)", "before_relaxation": {"source": "a calculated one from the Alexandria database", "space_group": "I4/mmm", "cell": {"a": 4.491, "c": 26.433}, "sites": [["Ba", "2a", 0, 0, 0], ["Ba", "4e", 0, 0, 0.1671], ["Ce", "4e", 0, 0, 0.4137], ["O", "2b", 0, 0, 0.5], ["O", "8g", 0, 0.5, 0.1051], ["Cl", "4e", 0, 0, 0.2927]]}}, "notes_on_the_results": {"notes": ["The lowest orders that were compared lie within 1 meV per magnetic atom of each other, so in this method the crystal would order only below about 10 K, if at all, unless other pairs of spins couple more strongly.", "Through its 12 O, Ba1 shares faces with 6 Ba and 8 Ce, and corners with 12 Ba. Through its 4 O and 5 Cl, Ba2 shares faces with 5 Ba and 4 Ce, edges with 4 Ba, and corners with 8 Ba and 1 Ce. Through its 5 O and 1 Cl, Ce shares faces with 8 Ba, and corners with 1 Ba and 5 Ce (Ce–O–Ce 161 to 180°).", "The magnetic order is undecided, since the lowest states are too close to rank with confidence.", "Occupations of the f shells' natural orbitals, out of 1 for each spin, with U = 1 eV on Ce: Ce, majority 0.97, 0.05 × 2, 0.03, 0.02, 0.01 × 2 and minority 0.03 × 2, 0.02 × 2, 0.01 × 2, 0.00."]}, "run_times": {"relaxation_and_ground_state": ["The learned potential PET-MAD, first guess at the structure, which DFT may not use (12 atoms): 11 s on 4 vCPUs (Intel Xeon).", "r²SCAN+U single point, 13 runs: from 23 s (12 atoms, 49 k-points, light settings) to 1.8 min (12 atoms, 128 k-points, spin-polarised) on 4 vCPUs (Intel Xeon), summing to 14 min.", "r²SCAN+U single point, 5 runs (24 atoms, spin-polarised): from 28 s (36 k-points, light settings) to 59 s (32 k-points, light settings) on 16 vCPUs (Intel Xeon), summing to 3.3 min.", "r²SCAN+U search for the lowest filling of the orbitals, 2 runs (spin-polarised, light settings): 30 s (12 atoms, 25 k-points) and 46 s (24 atoms, 9 k-points) on 4 vCPUs (Intel Xeon).", "r²SCAN+U relaxation (12 atoms, 144 k-points, spin-polarised, 7 steps): 61 s on 16 vCPUs (AMD EPYC).", "r²SCAN+U single point with band energies, 2 runs (24 atoms, 64 k-points, spin-polarised): 47 s (bands at 20 k-points) and 98 s (bands at 76 k-points) on 16 vCPUs (Intel Xeon).", "Together these used 2.8 vCPU-hours."]}}